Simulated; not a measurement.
{"formula": "YRuRhSi2", "space_group": "I-4m2", "property": "Bader charges", "method": {"name": "r²SCAN, with Bader's analysis of the density", "program": "our DFT code", "known_error": "In our tests on over 100 crystals, our DFT code's and VASP's mean charges of an element differed by 0.01 e in the median, and by about 0.3 e at most, in perchlorates, where our DFT code's match a calculation with all the electrons."}, "notes": ["A Bader charge is not an oxidation state: in a salt it's usually smaller, and in an alloy it also counts how the atoms share the space.", "Our own script averages the atoms' charges, and gives any maximum of the density on a bond between two like atoms of a non-metal or metalloid to those atoms.", "Electrons between the atoms, as in an electride, count as an atom's unless the density has a maximum there."], "values": {"mean_charges_e": {"Y": 1.79, "Ru": -1.11, "Rh": -1.19, "Si": 0.25}, "mean_basin_volumes_Å3": {"Y": 14.7, "Ru": 19.5, "Rh": 19.3, "Si": 14.2}}, "structure": {"cell": {"a": 4.103, "c": 9.734}, "sites": [["Y", "2a", 0, 0, 0], ["Ru", "2c", 0, 0.5, 0.25], ["Rh", "2d", 0, 0.5, 0.75], ["Si", "4e", 0, 0, 0.3721]], "relaxed_in": "r²SCAN", "starting_structure": "a calculated one from the Open Quantum Materials Database"}, "ground_state": {"method": "r²SCAN", "program": "our DFT code", "energy_above_hull_meV_per_atom": 0, "magnetic_order": "none"}, "run_times": {"this_property": ["Our DFT code, r²SCAN single point with Bader charges (5 atoms, 1,125 k-points): 28 s on 4 vCPUs (AMD EPYC)."]}}